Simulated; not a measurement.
{"formula": "Al4C2SeS", "space_group": "I-4", "property": "point defect", "of": {"defect": "B on C's site", "site": ["C", "2c", 0, 0.5, 0.25]}, "method": {"name": "HSE06 supercell at one k-point, with the atoms held where r²SCAN left them after a search in PBEsol, and corrected for its size", "program": "VASP 6.6.1, with our DFT code for the band gap and the permittivities, and pydefect 0.10.1 for the correction", "known_error": "Only two deep acceptors' levels were checked, which were 0.06 and 0.13 eV deeper than measured."}, "notes": ["Each charge's spin was chosen at a k-point that splits degenerate levels, and in PBEsol unless another came close there, so a higher one may be the true one. Only the nearest neighbours are listed, so longer bonds may be left out.", "The remaining notes are on the crystal's structure and ground state.", "The gap in r²SCAN is typically 20 to 30% too narrow, by our tests."], "values": {"host_band_gap_eV": 2.29, "stable_charges": [1, 0, -1], "transition_levels": [{"charges": "+1/0", "above_valence_band_eV": 0.55, "below_conduction_band_eV": 1.74}, {"charges": "0/-1", "above_valence_band_eV": 1.24, "below_conduction_band_eV": 1.05}]}, "structure": {"cell": {"a": 5.099, "c": 9.741}, "sites": [["Al", "8g", 0.1685, 0.2448, 0.1273], ["C", "2a", 0, 0, 0], ["C", "2c", 0, 0.5, 0.25], ["Se", "2b", 0, 0, 0.5], ["S", "2d", 0, 0.5, 0.75]], "relaxed_in": "r²SCAN", "starting_structure": "a calculated one from the Open Quantum Materials Database"}, "ground_state": {"method": "r²SCAN", "program": "our DFT code", "energy_above_hull_meV_per_atom": 8, "magnetic_order": "none"}, "notes_on_the_results": {"notes": ["Charges from +3 to −1 were calculated, in a supercell of 64 atoms whose images lie 10.2 Å apart. There, at one mean-value k-point, away from Γ, VASP relaxed 17 defect structures with PBEsol, and then, with r²SCAN, the best at each charge that the defect held. A relaxation stops, often at its first step in the second functional, once it is predicted to gain under 4 meV more in the first or 8 meV in the second, and that gain is counted. One that runs out of steps may have up to 50 meV left. The size correction (after Kumagai and Oba) uses a static permittivity of 9.1 to 10.9 by axis. Of two sites it is on the one that is lowest at a charge of −1, by 0.07 eV in PBEsol. Its other charges were started only there, and on another site its levels may differ.", "VASP then ran HSE06 on five of the defect's structures and on the perfect cell, with the atoms held. Those are the states that were stable in r²SCAN or might become so, and the hybrid hasn't tested any other charge. The valence-band top is the perfect cell's highest level, moved by r²SCAN's step from its k-point to the true top, and the gap of 2.3 eV is HSE06's by our DFT code.", "As the Fermi level rises through the gap, the defect's charge goes from +1 to 0, then −1. (+1/0) lies 0.55 eV above the valence-band top and 1.74 eV below the conduction-band bottom. (0/−1) lies 1.24 eV above the valence-band top and 1.05 eV below the conduction-band bottom.", "Counting from the valence-band top, the study from r²SCAN's energies, in the same gap, has (+2/+1) at 0.15 eV; (+1/0) at 0.68 eV; (0/−1) at 1.39 eV.", "At a charge of −1, it has 4 Al at 2.01 Å, where C had 4 Al at 1.96 Å. At a charge of 0, with one unpaired electron and 48% of the atoms' spin on one B, it has 4 Al at 2.07 Å, where C had 4 Al at 1.96 Å. At a charge of +1, with two unpaired electrons and 46% of the atoms' spin on one B, it has 4 Al at 2.11 to 2.17 Å, where C had 4 Al at 1.96 Å."]}, "run_times": {"this_property": ["Our DFT code, r²SCAN single point (8 atoms, 75 k-points): 5 s on 4 vCPUs (AMD EPYC).", "Our DFT code, HSE06 single point with band energies (8 atoms, 75 k-points, bands at 2 k-points): 40 s on 16 vCPUs (AMD EPYC).", "Our DFT code, r²SCAN single point with band energies (8 atoms, 128 k-points, bands at 4 k-points): 7 s on 4 vCPUs (AMD EPYC).", "Our DFT code, r²SCAN DFPT Γ-point phonons, permittivity and Born charges with their ground state (8 atoms, 128 k-points, further k-points of its own for the field's response): 23 s on 16 vCPUs (AMD EPYC).", "pydefect, finite-size charge corrections, 28 runs: 2 to 4 s each on 4 vCPUs, summing to 66 s.", "Its runs, timed or not, include those on the perfect crystal, and the semilocal search for the defect's structures."]}}